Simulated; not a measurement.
{"series": "The residual resistivity of amorphous Ta–Ti–N with about 10 at.% N", "what_changes": "the share of Ti, in place of Ta", "about": "These values are gathered from the members' own records, and the series may have further members that aren't given here. A pair of members is compared in the methods that have both. The methods disagree on it if two put it in opposite orders, each by more than any stated margin, and it's otherwise too close to tell if one is within that margin. Signs are counted likewise. A percentage is null where the mean size is within the margin. Agreement between methods doesn't show that they're right.", "quantities": [{"quantity": "the residual resistivity, in µΩ·cm", "methods_and_checks": ["The Kubo–Greenwood formula on plane-wave DFT in VASP, with our own extrapolation from an added scattering rate η to none, in three glasses of about 140 atoms that a learned potential quenched, with their atoms at rest after relaxations by a learned potential and then PBEsol. The cells' scatter leaves a value unsure by several per cent or more, in all the methods alike, so close members' order is unsure. We haven't tested the size of the glass's cell, or the speed of its quench. This method missed its lab check on glasses. r²SCAN (or PBEsol, for one with moments) was off by a factor of 1.5 on average, where our limit for passing is 1.35, against the measured resistivities of 14 amorphous alloys of transition metals with Si, Al or N. It was too low for 12 of them, and sevenfold too low for the richest in Si. It also put two of Ti with Si in the wrong order, among three pairs that differ only in composition. All were of two elements, only one had N, and none had Cu, Ru, Rh, Ir, B, C, O or two transition metals."], "members": [{"member": "17.9 at.% Ti", "r²SCAN": 154.0, "PBEsol": 143.0, "LDA": 138.0}, {"member": "35.7 at.% Ti", "r²SCAN": 152.0, "PBEsol": 139.0, "LDA": 135.0}, {"member": "54.3 at.% Ti", "note": "A glass began to crystallise in its first quench, and was cooled again faster.", "r²SCAN": 161.0, "PBEsol": 146.0, "LDA": 141.0}], "agreement": {"margin": 10.0, "all methods": {"on_each_member's_sign": {"agree": 3, "disagree": 0}, "on_each_pair's_order": {"agree": 0, "disagree": 0, "too_close_to_tell": 3}}, "PBEsol against r²SCAN": {"on_each_member's_sign": {"agree": 3, "disagree": 0}, "on_each_pair's_order": {"agree": 0, "disagree": 0, "too_close_to_tell": 3}, "mean_difference": -13.0, "mean_absolute_difference_as_percent_of_the_mean_size": 8.4, "mean_absolute_difference_in_changes_between_members_as_percent_of_their_mean_size": null}, "LDA against r²SCAN": {"on_each_member's_sign": {"agree": 3, "disagree": 0}, "on_each_pair's_order": {"agree": 0, "disagree": 0, "too_close_to_tell": 3}, "mean_difference": -17.7, "mean_absolute_difference_as_percent_of_the_mean_size": 11.3, "mean_absolute_difference_in_changes_between_members_as_percent_of_their_mean_size": null}}}]}